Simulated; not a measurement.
{"material": "SrSn₀.₅Ti₀.₅O₃/Sr₀.₅Pb₀.₅ZrO₃ on PrScO₃(001)", "family": "junctions of perovskite oxides", "design": {"substrate": "PrScO3", "face": "001", "first": "SrSn0.5Ti0.5O3", "second": "Sr0.5Pb0.5ZrO3"}, "junction": "SrSn₀.₅Ti₀.₅O₃/Sr₀.₅Pb₀.₅ZrO₃ on PrScO₃(001)", "structure": "perovskite", "substrate": "PrScO₃", "face": "(001)", "method": {"program": "dft", "version": "0.2.0 for most permittivities and relaxations of superlattices", "settings": "PAW at 520 eV. Each layer is relaxed in r²SCAN as a strained bulk crystal. Its band edges are those of a dielectric-dependent hybrid, which is PBE0 with its share of exact exchange set once to the inverse of the layer's electronic permittivity in r²SCAN. r²SCAN adds the shifts from a finer k-mesh and from spin–orbit coupling. The potentials at the atoms of an r²SCAN superlattice line up the two layers, whose middles are held while the interfaces relax, and the barriers are the mean of its two interfaces'."}, "check_against_measurements": {"summary": "The barrier for holes was compared with five measured junctions (Schafranek et al., 2011; Treske et al., 2015; Baniecki et al., 2017; Kim et al., 2019; Hoffmann et al., 2026), which are too few for a verdict. Two of the five are photoemission values that their authors think 0.3 and 0.4 eV too small, and two more junctions were left out since laboratories disagree. Its mean error was 0.58 eV in a value, more than the measured values' mean size of 0.34 eV, and 0.43 eV in a change between two junctions, which beats predicting no change (0.73 eV) only through one of the five. Two barriers calculated as 1.1 eV were measured as 0.16 and 0.30 eV, and one calculated as −0.54 eV as 0.15 eV. HSE06, which hadn't been chosen beforehand, did better on the same five, with 0.37 eV in a value and 0.16 eV in a change. The barrier for electrons did worse than predicting no change, with a mean error of 1.2 eV on six junctions, whose values were derived from valence offsets and gaps, or from tunnelling fits that their authors call underestimates (Kim et al., 2017 and 2019; Cho et al., 2021). Alloys and the gaps are unchecked.", "properties": {"barrier for holes": {"bar": "missed, with too few cases, an error in a change of 0.43 eV, against a bar of 0.35 and 0.73 for predicting no change, and an error in a value of 0.58 eV, against a bar of 0.17", "least_change_taken_as_resolved": "0.75 eV"}}, "failed": {"barrier for electrons": "an error in a change of 0.83 eV, against a bar of 0.13 and 0.27 for predicting no change"}}, "warnings": "An alloy is one small ordered cell, the interfaces are undoped, and the atoms don't vibrate. Whether a layer could be grown, or would relax its strain, separate or take another structure, is untested. Each bulk layer keeps a centre of inversion, so a ferroelectric is calculated unpolarised. The superlattice's free planes can polarise. In five junctions with a titanate, barring their moves in the plane changed the r²SCAN line-up by up to 0.05 eV. Relaxed in the DFT code's r²SCAN, eleven alloys' lattice constants lay from 0.1% below to 0.8% above the interpolated ones, so an alloy's strains can be out by that much. Two B cations in equal amounts are in rock-salt order, whose gap may be far from a random alloy's. The layers share an AO plane at one interface and a BO₂ plane at the other, and the barriers are the mean of the two. Those planes leave no charge even where the cations' valences differ, so any electron gas is left out.", "definitions": "The barrier for electrons is the second layer's conduction edge less the first's, and that for holes is the first's valence edge less the second's. Of the four methods, the last is the result, and the only one that the check against measurements speaks of. The substrate only sets the lattice in the plane. Strain is positive under tension, against a lattice that in an alloy is interpolated linearly between calculated ones.", "barriers_from_the_first_layer_into_the_second_eV": {"r²SCAN": {"electrons": 0.538, "holes": -0.759}, "HSE06": {"electrons": 0.482, "holes": -1.071}, "dielectric-dependent hybrid": {"electrons": 0.417, "holes": -1.145}, "that hybrid with spin–orbit coupling": {"electrons": 0.271, "holes": -1.153}}, "calculated_alignment": "staggered (type II)", "layers": [{"material": "SrSn₀.₅Ti₀.₅O₃", "is_an_ordered_model_of_an_alloy": true, "strains_along_the_cell_vectors_in_the_plane_percent": [1.51, 1.51], "principal_strains_in_the_plane_percent": [1.51, 1.51], "strain_along_the_growth_percent": -1.15, "mean_bonds_A": {"Sn–O": 2.061, "Ti–O": 1.971}, "mean_B_O_B_angles_degrees": {"in the plane": 167.6, "across the plane": 162.2}, "electronic_permittivity_r2scan": 4.57, "share_of_exact_exchange": 0.219, "orbitals_of_the_edges_r2scan": {"valence": {"O 2p": 0.999}, "conduction": {"O 2s": 0.099, "O 2p": 0.069, "Sn 5s": 0.194, "Ti 4s": 0.006, "Ti 3d": 0.63}}, "gap_eV": {"r²SCAN": 3.458, "HSE06": 4.56, "dielectric-dependent hybrid": 5.013, "that hybrid with spin–orbit coupling": 5.014}, "structure_before_relaxing_A": {"symbols": ["O", "O", "O", "O", "O", "O", "O", "O", "O", "O", "O", "O", "Sn", "Ti", "Ti", "Sn", "Sr", "Sr", "Sr", "Sr"], "cell": [[5.708, 0.0, 0.0], [0.0, 5.708, 0.0], [0.0, 0.0, 7.881728]], "positions": [[1.2843, 1.5697, -0.197021], [4.1383, 1.2843, 0.197021], [1.5697, 4.4237, -0.197021], [4.4237, 4.1383, 0.197021], [0.285431, 0.0, 1.970432], [2.568569, 2.854, 1.970432], [1.2843, 1.5697, 4.137886], [4.1383, 1.2843, 3.743843], [1.5697, 4.4237, 4.137886], [4.4237, 4.1383, 3.743843], [-0.285431, 0.0, 5.911296], [3.139431, 2.854, 5.911296], [0.0, 0.0, 0.0], [2.854, 2.854, 0.0], [0.0, 0.0, 3.940864], [2.854, 2.854, 3.940864], [2.854, 0.0, 1.970432], [0.0, 2.854, 1.970432], [2.854, 0.0, 5.911296], [0.0, 2.854, 5.911296]]}, "structure_after_relaxing_A": {"symbols": ["O", "O", "O", "O", "O", "O", "O", "O", "O", "O", "O", "O", "Sn", "Ti", "Ti", "Sn", "Sr", "Sr", "Sr", "Sr"], "cell": [[5.708, 0.0, 0.0], [0.0, 5.708, 0.0], [-0.000898, 0.0, 7.861671]], "positions": [[1.457959, 1.458002, 7.642933], [4.248105, 1.457069, 0.218753], [1.458997, 4.250931, 7.642918], [4.249142, 4.249998, 0.218738], [0.306998, 0.000202, 2.012614], [2.546553, 2.854202, 1.918222], [1.393656, 1.396931, 4.149588], [4.312408, 1.395998, 3.712097], [1.394693, 4.312002, 4.149574], [4.313446, 4.311069, 3.712082], [5.400104, -0.000202, 5.849057], [3.160549, 2.853798, 5.943449], [-0.0, 0.0, -0.0], [2.854, 2.854, -0.0], [-0.000449, 0.0, 3.930835], [2.853551, 2.854, 3.930835], [2.868423, -0.000564, 1.965462], [-0.014873, 2.853436, 1.965373], [2.838678, 0.000564, 5.896208], [0.013974, 2.854564, 5.896298]]}}, {"material": "Sr₀.₅Pb₀.₅ZrO₃", "is_an_ordered_model_of_an_alloy": true, "strains_along_the_cell_vectors_in_the_plane_percent": [-2.08, -2.08], "principal_strains_in_the_plane_percent": [-2.08, -2.08], "strain_along_the_growth_percent": 1.83, "mean_bonds_A": {"Zr–O": 2.092}, "mean_B_O_B_angles_degrees": {"in the plane": 153.5, "across the plane": 160.8}, "electronic_permittivity_r2scan": 5.05, "share_of_exact_exchange": 0.198, "orbitals_of_the_edges_r2scan": {"valence": {"O 2p": 0.749, "Pb 6s": 0.242}, "conduction": {"O 2p": 0.015, "Zr 4d": 0.946, "Pb 6p": 0.033}}, "gap_eV": {"r²SCAN": 3.236, "HSE06": 3.97, "dielectric-dependent hybrid": 4.285, "that hybrid with spin–orbit coupling": 4.132}, "structure_before_relaxing_A": {"symbols": ["O", "O", "O", "O", "O", "O", "O", "O", "O", "O", "O", "O", "Zr", "Zr", "Zr", "Zr", "Sr", "Pb", "Sr", "Pb"], "cell": [[5.708, 0.0, 0.0], [0.0, 5.708, 0.0], [0.0, 0.0, 8.347402]], "positions": [[1.2843, 1.5697, -0.208696], [4.1383, 1.2843, 0.208696], [1.5697, 4.4237, -0.208696], [4.4237, 4.1383, 0.208696], [0.285384, 0.0, 2.086851], [2.568616, 2.854, 2.086851], [1.2843, 1.5697, 4.382398], [4.1383, 1.2843, 3.965005], [1.5697, 4.4237, 4.382398], [4.4237, 4.1383, 3.965005], [-0.285384, 0.0, 6.260552], [3.139384, 2.854, 6.260552], [0.0, 0.0, 0.0], [2.854, 2.854, 0.0], [0.0, 0.0, 4.173701], [2.854, 2.854, 4.173701], [2.854, 0.0, 2.086851], [0.0, 2.854, 2.086851], [2.854, 0.0, 6.260552], [0.0, 2.854, 6.260552]]}, "structure_after_relaxing_A": {"symbols": ["O", "O", "O", "O", "O", "O", "O", "O", "O", "O", "O", "O", "Zr", "Zr", "Zr", "Zr", "Sr", "Pb", "Sr", "Pb"], "cell": [[5.708, 0.0, 0.0], [0.0, 5.708, 0.0], [0.0, 0.0, 8.393714]], "positions": [[1.17444, 1.680971, 8.075578], [3.981933, 1.130747, 0.208532], [1.726067, 4.577253, 8.185182], [4.53356, 4.027029, 0.318136], [0.342277, 0.092807, 2.098428], [2.498767, 2.88959, 2.098428], [1.17444, 1.680971, 4.514993], [3.981933, 1.130747, 3.988325], [1.726067, 4.577253, 4.405389], [4.53356, 4.027029, 3.878721], [5.365723, -0.092807, 6.295285], [3.209233, 2.81841, 6.295285], [0.0, -0.0, -0.0], [2.854, 2.854, -0.0], [0.0, -0.0, 4.196857], [2.854, 2.854, 4.196857], [2.882567, -0.147279, 2.098428], [0.012342, 2.746166, 2.098428], [2.825433, 0.147279, 6.295285], [-0.012342, 2.961834, 6.295285]]}}], "superlattice": {"thicknesses_A": {"Sr₀.₅Pb₀.₅ZrO₃": 23.1, "SrSn₀.₅Ti₀.₅O₃": 25.6}, "atoms_held": [1, 3, 6, 8, 11, 14, 17, 20, 23, 26, 29, 31, 34, 36, 39, 42, 45, 48, 51, 53, 56, 59, 63, 66, 70, 73, 76, 79, 82, 85, 89, 92, 95, 98, 102, 105, 108, 111, 115, 118], "structure_before_relaxing_A": {"symbols": ["O", "O", "O", "O", "O", "O", "O", "O", "O", "O", "O", "O", "O", "O", "O", "O", "O", "O", "O", "O", "O", "O", "O", "O", "O", "O", "O", "O", "O", "O", "O", "O", "O", "Zr", "Zr", "Zr", "Zr", "Zr", "Zr", "Zr", "Zr", "Zr", "Zr", "Zr", "Sr", "Sr", "Sr", "Pb", "Pb", "Pb", "Sr", "Sr", "Pb", "Pb", "Pb", "O", "O", "O", "O", "O", "O", "O", "O", "O", "O", "O", "O", "O", "O", "O", "O", "O", "O", "O", "O", "O", "O", "O", "O", "O", "O", "O", "O", "O", "O", "O", "O", "O", "O", "O", "O", "O", "O", "O", "Sn", "Sn", "Sn", "Ti", "Ti", "Ti", "Ti", "Ti", "Ti", "Ti", "Sn", "Sn", "Sn", "Sr", "Sr", "Sr", "Sr", "Sr", "Sr", "Sr", "Sr", "Sr", "Sr", "Sr", "Sr", "Sr"], "cell": [[5.708, 0.0, 0.0], [0.0, 5.708, 0.0], [-0.002918, 0.0, 48.633144]], "positions": [[1.171522, 1.680971, 48.315008], [1.17444, 1.680971, 8.075578], [1.17444, 1.680971, 16.469292], [3.981933, 1.130747, 8.602246], [3.981933, 1.130747, 16.99596], [1.723149, 4.577253, 48.424612], [1.726067, 4.577253, 8.185182], [1.726067, 4.577253, 16.578896], [4.53356, 4.027029, 8.71185], [4.53356, 4.027029, 17.105564], [0.342277, 0.092807, 2.098428], [0.342277, 0.092807, 10.492142], [0.342277, 0.092807, 18.885856], [2.498767, 2.88959, 2.098428], [2.498767, 2.88959, 10.492142], [2.498767, 2.88959, 18.885856], [1.17444, 1.680971, 4.514993], [1.17444, 1.680971, 12.908707], [1.17444, 1.680971, 21.302421], [3.981933, 1.130747, 3.988325], [3.981933, 1.130747, 12.382039], [3.981933, 1.130747, 20.775753], [1.726067, 4.577253, 4.405389], [1.726067, 4.577253, 12.799103], [1.726067, 4.577253, 21.192817], [4.53356, 4.027029, 3.878721], [4.53356, 4.027029, 12.272435], [4.53356, 4.027029, 20.666149], [5.365723, 5.615193, 6.295285], [5.365723, 5.615193, 14.688999], [3.209233, 2.81841, 6.295285], [3.209233, 2.81841, 14.688999], [3.209233, 2.81841, 23.082713], [0.0, 0.0, 0.0], [0.0, 0.0, 8.393714], [0.0, 0.0, 16.787428], [2.854, 2.854, 8.393714], [2.854, 2.854, 16.787428], [0.0, 0.0, 4.196857], [0.0, 0.0, 12.590571], [0.0, 0.0, 20.984285], [2.854, 2.854, 4.196857], [2.854, 2.854, 12.590571], [2.854, 2.854, 20.984285], [2.882567, 5.560721, 2.098428], [2.882567, 5.560721, 10.492142], [2.882567, 5.560721, 18.885856], [0.012342, 2.746166, 2.098428], [0.012342, 2.746166, 10.492142], [0.012342, 2.746166, 18.885856], [2.825433, 0.147279, 6.295285], [2.825433, 0.147279, 14.688999], [5.695658, 2.961834, 6.295285], [5.695658, 2.961834, 14.688999], [5.695658, 2.961834, 23.082713], [1.458633, 1.458002, 24.829393], [1.457735, 1.458002, 32.691064], [1.456837, 1.458002, 40.552735], [4.247881, 1.457069, 25.266884], [4.246983, 1.457069, 33.128555], [4.246085, 1.457069, 40.990226], [4.248105, 1.457069, 0.218753], [1.459671, 4.250931, 24.829378], [1.458773, 4.250931, 32.691049], [1.457875, 4.250931, 40.55272], [4.248918, 4.249998, 25.266869], [4.24802, 4.249998, 33.12854], [4.247122, 4.249998, 40.990211], [4.249142, 4.249998, 0.218738], [0.306774, 0.000202, 27.060745], [0.305876, 0.000202, 34.922416], [0.304978, 0.000202, 42.784087], [2.546329, 2.854202, 26.966353], [2.545431, 2.854202, 34.828024], [2.544533, 2.854202, 42.689695], [1.393432, 1.396931, 29.197719], [1.392534, 1.396931, 37.05939], [1.391636, 1.396931, 44.921061], [4.312184, 1.395998, 28.760228], [4.311286, 1.395998, 36.621899], [4.310388, 1.395998, 44.48357], [1.394469, 4.312002, 29.197705], [1.393571, 4.312002, 37.059376], [1.392673, 4.312002, 44.921047], [4.313222, 4.311069, 28.760213], [4.312324, 4.311069, 36.621884], [4.311426, 4.311069, 44.483555], [5.400778, 5.707798, 23.035517], [5.39988, 5.707798, 30.897188], [5.398982, 5.707798, 38.758859], [5.398084, 5.707798, 46.62053], [3.160325, 2.853798, 30.99158], [3.159427, 2.853798, 38.853251], [3.158529, 2.853798, 46.714922], [-0.000224, 0.0, 25.048131], [-0.001122, 0.0, 32.909802], [-0.00202, 0.0, 40.771473], [2.853776, 2.854, 25.048131], [2.852878, 2.854, 32.909802], [2.85198, 2.854, 40.771473], [2.854, 2.854, 0.0], [-0.000673, 0.0, 28.978966], [-0.001571, 0.0, 36.840637], [-0.002469, 0.0, 44.702308], [2.853327, 2.854, 28.978966], [2.852429, 2.854, 36.840637], [2.851531, 2.854, 44.702308], [2.868199, 5.707436, 27.013593], [2.867301, 5.707436, 34.875264], [2.866403, 5.707436, 42.736935], [5.692903, 2.853436, 27.013504], [5.692005, 2.853436, 34.875175], [5.691107, 2.853436, 42.736846], [2.839352, 0.000564, 23.082668], [2.838454, 0.000564, 30.944339], [2.837556, 0.000564, 38.80601], [2.836658, 0.000564, 46.667681], [0.01375, 2.854564, 30.944429], [0.012852, 2.854564, 38.8061], [0.011954, 2.854564, 46.667771]]}, "structure_after_relaxing_A": {"symbols": ["O", "O", "O", "O", "O", "O", "O", "O", "O", "O", "O", "O", "O", "O", "O", "O", "O", "O", "O", "O", "O", "O", "O", "O", "O", "O", "O", "O", "O", "O", "O", "O", "O", "Zr", "Zr", "Zr", "Zr", "Zr", "Zr", "Zr", "Zr", "Zr", "Zr", "Zr", "Sr", "Sr", "Sr", "Pb", "Pb", "Pb", "Sr", "Sr", "Pb", "Pb", "Pb", "O", "O", "O", "O", "O", "O", "O", "O", "O", "O", "O", "O", "O", "O", "O", "O", "O", "O", "O", "O", "O", "O", "O", "O", "O", "O", "O", "O", "O", "O", "O", "O", "O", "O", "O", "O", "O", "O", "O", "Sn", "Sn", "Sn", "Ti", "Ti", "Ti", "Ti", "Ti", "Ti", "Ti", "Sn", "Sn", "Sn", "Sr", "Sr", "Sr", "Sr", "Sr", "Sr", "Sr", "Sr", "Sr", "Sr", "Sr", "Sr", "Sr"], "cell": [[5.708, 0.0, 0.0], [0.0, 5.708, 0.0], [-0.002918, 0.0, 48.633144]], "positions": [[1.384404, 1.549881, 48.429639], [1.17444, 1.680971, 8.075578], [1.175836, 1.681291, 16.46813], [3.981933, 1.130747, 8.602246], [3.983635, 1.127291, 16.991959], [1.549359, 4.328676, 48.483284], [1.726067, 4.577253, 8.185182], [1.727391, 4.574745, 16.58042], [4.53356, 4.027029, 8.71185], [4.53456, 4.029086, 17.103316], [0.326258, 0.08315, 2.119279], [0.342277, 0.092807, 10.492142], [0.347635, 0.106121, 18.882072], [2.53972, 2.873981, 2.04096], [2.498767, 2.88959, 10.492142], [2.504074, 2.88322, 18.888954], [1.156886, 1.697499, 4.479123], [1.17444, 1.680971, 12.908707], [1.161392, 1.703829, 21.264841], [3.966923, 1.11897, 3.97272], [3.981933, 1.130747, 12.382039], [3.980758, 1.125152, 20.788649], [1.735781, 4.587658, 4.37283], [1.726067, 4.577253, 12.799103], [1.735697, 4.581063, 21.184751], [4.550234, 4.007127, 3.872487], [4.53356, 4.027029, 12.272435], [4.529465, 4.036468, 20.660569], [5.36793, 5.621021, 6.291984], [5.365723, 5.615193, 14.688999], [3.199824, 2.816047, 6.276181], [3.209233, 2.81841, 14.688999], [3.113637, 2.845311, 23.105775], [0.005046, -0.015121, 0.066268], [0.0, 0.0, 8.393714], [0.002283, -0.002957, 16.780124], [2.854, 2.854, 8.393714], [2.860858, 2.851958, 16.791046], [-0.010037, 0.002535, 4.202143], [0.0, 0.0, 12.590571], [0.015995, -0.016975, 20.963495], [2.847731, 2.856797, 4.160717], [2.854, 2.854, 12.590571], [2.877313, 2.843085, 20.992668], [2.86824, 5.5857, 2.053065], [2.882567, 5.560721, 10.492142], [2.8955, 5.552672, 18.887357], [-0.011913, 2.784696, 2.035755], [0.012342, 2.746166, 10.492142], [0.038297, 2.728649, 18.892719], [2.819268, 0.147687, 6.285624], [2.825433, 0.147279, 14.688999], [5.685638, 2.953844, 6.27819], [5.695658, 2.961834, 14.688999], [5.807211, 2.843115, 23.131555], [1.400259, 1.505589, 24.814237], [1.457735, 1.458002, 32.691064], [1.453879, 1.463103, 40.555418], [4.189164, 1.418622, 25.270903], [4.246983, 1.457069, 33.128555], [4.241675, 1.453796, 40.993563], [4.113374, 1.357509, 0.251288], [1.511705, 4.312358, 24.862005], [1.458773, 4.250931, 32.691049], [1.462004, 4.25418, 40.562435], [4.262266, 4.228467, 25.306028], [4.24802, 4.249998, 33.12854], [4.250552, 4.246548, 40.998006], [4.307463, 4.161046, 0.290105], [0.297353, 0.028029, 27.059242], [0.305876, 0.000202, 34.922416], [0.30478, 0.015692, 42.791459], [2.539119, 2.832739, 26.970225], [2.545431, 2.854202, 34.828024], [2.549032, 2.849164, 42.706994], [1.39152, 1.395166, 29.206729], [1.392534, 1.396931, 37.05939], [1.377547, 1.416616, 44.954023], [4.311555, 1.393522, 28.773579], [4.311286, 1.395998, 36.621899], [4.298948, 1.386384, 44.51432], [1.395085, 4.313541, 29.18729], [1.393571, 4.312002, 37.059376], [1.409912, 4.331778, 44.93756], [4.315792, 4.307447, 28.756397], [4.312324, 4.311069, 36.621884], [4.328089, 4.299187, 44.492729], [5.386606, 5.694133, 23.043661], [5.398334, 5.700162, 30.898219], [5.398982, 5.707798, 38.758859], [5.406199, 5.680035, 46.637358], [3.158942, 2.860769, 30.991477], [3.159427, 2.853798, 38.853251], [3.168988, 2.867106, 46.752719], [-0.007308, 0.00189, 25.046652], [-0.001122, 0.0, 32.909802], [-0.001524, -8e-05, 40.777079], [2.89443, 2.882056, 25.044851], [2.852878, 2.854, 32.909802], [2.85199, 2.851822, 40.780061], [2.839683, 2.819991, 0.063754], [-0.006068, -0.001351, 28.981436], [-0.001571, 0.0, 36.840637], [-0.004054, 0.006231, 44.719971], [2.852584, 2.852026, 28.978439], [2.852429, 2.854, 36.840637], [2.853753, 2.860017, 44.730957], [2.855246, 5.705475, 27.03371], [2.867301, 5.707436, 34.875264], [2.867614, 5.70274, 42.747719], [5.706173, 2.830888, 27.021507], [5.692005, 2.853436, 34.875175], [5.691148, 2.847787, 42.745608], [2.849618, 0.079814, 23.105247], [2.836293, -0.002162, 30.947478], [2.837556, 0.000564, 38.80601], [2.842533, 0.022166, 46.685841], [0.012682, 2.85381, 30.945269], [0.012852, 2.854564, 38.8061], [0.013806, 2.889397, 46.675907]]}}, "run_times": ["r²SCAN relaxation of a strained layer in the DFT code, 4 runs (20 atoms): 79 to 138 s each on 16 vCPUs (Intel Xeon).", "r²SCAN bands and permittivity of a strained layer in the DFT code, 2 runs (20 atoms): 132 to 141 s each on 16 vCPUs (Intel Xeon).", "r²SCAN, HSE06, dielectric-dependent hybrid and spin–orbit levels of a strained layer in the DFT code, 2 runs (20 atoms): 106 to 276 s each on 16 vCPUs (AMD EPYC, Intel Xeon).", "r²SCAN relaxation of the superlattice (120 atoms): 396 s on 16 vCPUs (Intel Xeon)."]}